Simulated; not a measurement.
{"property": "XPS core-level shifts at a defect", "host": "wurtzite AlN", "formula": "AlN", "space_group": "P6_3mc", "defect": "Hf on a site of Al next to Y on a site of Al", "symbol": "Hf_Al–Y_Al(+1)", "charge": 1, "series": ["Core-level shifts of Hf in wurtzite AlN", "Core-level shifts of Y in wurtzite AlN", "Core-level shifts of the host's atoms around a guest on a site of Al next to Y on a site of Al in wurtzite AlN"], "method": "Every value is calculated by DFT, and not measured, in the plane-wave PAW program VASP 6.6.1. The cell has 160 sites, on a lattice from r²SCAN in our DFT code, with one mean-value k-point, a cutoff of 410 eV and the PAW files Al_GW, Hf_sv_GW, N and Y_sv. The start is the lowest state of this charge in an earlier search of many sites, shapes and spins, in r²SCAN and HSE06. Its relaxation is in the meta-GGA r²SCAN, as a closed shell. That state's bonds, charges and core levels are used to choose at most three atoms, within 5.5 Å of the defect. On that structure, r²SCAN, the screened hybrid HSE06 and the GGA PBEsol give each one's binding energy as the difference of two total energies (ΔSCF), without and with a whole core hole. Its electron leaves the cell, the valence electrons relax, and the atoms and the other core electrons are held. The hole has no spin, and there is no spin–orbit coupling. Such an energy holds a constant of the PAW file, so only its shift is given, from a reference in the same supercell. Our own code aligns each cell with the perfect one by its far atoms' core levels, and takes out the potential of a charged defect's images, as Kumagai and Oba's point charges (Phys. Rev. B 89, 195205) in the crystal's calculated static permittivity. Bader charges are from critic2, with the smooth valence density summed in the whole density's basins, so they can differ from all-electron ones. The warm-ups start from neutral atoms' density, which in a charged cell draws a harmless warning from VASP's mixer (BRMIX).", "definitions": "A positive shift is to a higher binding energy. It's that between two peaks of one sample, with one Fermi level, in the limit of few defects. A defect that moves the Fermi level also moves all the peaks together, which isn't counted. A charged defect's own potential is counted, with no screening by free carriers or by a nearby defect of the other sign. The initial-state part is from the Kohn–Sham core level in the ground state, and the screening part is the rest, which is negative where the electrons screen the hole better than at the reference. The final state is the one that an SCF with a closed shell reached, and there are no satellites, widths or intensities. Few atoms lie beside a dilute defect, so a shift doesn't show that its peak could be seen. A small v is a vacancy.", "lab_check": "This method missed its lab check, whose mark was a mean miss of 25%. On 36 shifts of a host's atom with one or two known bonds changed, r²SCAN's mean miss was 0.63 eV, or 56% of the measured shifts' mean size (59% in HSE06 and 52% in PBEsol). Of the 34 that were measured at 0.3 eV or more, it gave 33 the right sign and 1 almost no shift, but it gave the smaller shift of Si–H in silicon the wrong sign. All are lines of O, C, Si, Ge or As, so no metal's line was checked, and none was measured at a lone defect in a bulk crystal. They are of the same bond at a surface, at an interface or in a film, where its strain, screening and charge differ. Our shift was too large in 13 of the 14 where our defect was charged (mostly O–H), and too small in 15 of the 22 where it was neutral. On 6 shifts between two forms of a guest, mostly in heavily doped or implanted samples, r²SCAN's mean miss was 2.55 eV (89%), with every sign right. Most of that miss is from two shifts in SiO₂ between forms of opposite charge, which it made about 2.5 times too large.", "known_error": "In our tests in r²SCAN, a cell about twice as large moved 35 shifts at 16 charged defects by a mean 0.02 eV (1.5% of their mean size) and at most 0.08, and 12 shifts at 6 neutral ones by a mean 0.04 eV (6%) and at most 0.15, at a deep defect in silicon. A cutoff of 600 eV with harder PAW files for the light elements moved 20 shifts by a mean 0.01 eV (0.7%). Like atoms' core levels in the perfect cells differ by up to 0.04 eV, and mostly by under 0.01, so a shift of under 0.1 eV means little. Searching 61 defects again, with three times the random moves, found a lower state at 7 of their 183 stable charges (4%).", "notes": ["In our tests on a few gas molecules, this PAW file for Hf, with its frozen core, made Hf 4f shifts from the HfO₂ molecule's line about 0.3 eV (19%) larger than all-electron ΔSCF's in PySCF."], "lines": [{"line": "Hf 4f", "atom": "Hf1", "which": "the defect's own Hf", "neighbours_in_r²SCAN": "5 N at 2.02 to 2.77 Å", "Bader_charge_in_r²SCAN_e": 2.22, "against": "the line of Hf_Al(+1) in the same crystal", "shift_eV": {"r²SCAN": -0.21, "HSE06": -0.21, "PBEsol": -0.21}, "agreement_between_methods": "The three methods agree on the sign. They span 0.00 eV, or 0% of their mean size.", "parts_in_r²SCAN_eV": {"initial_state": -0.19, "screening": -0.02}, "alignment_and_images_included_in_r²SCAN_eV": 0.01, "reference_sites_in_r²SCAN": [{"neighbours": "5 N at 2.02 to 2.92 Å", "Bader_charge_e": 2.23}]}, {"line": "Y 3d", "atom": "Y2", "which": "the defect's own Y", "neighbours_in_r²SCAN": "5 N at 2.15 to 3.03 Å", "Bader_charge_in_r²SCAN_e": 1.95, "against": "the line of Y_Al(0) in the same crystal", "shift_eV": {"r²SCAN": 0.58, "HSE06": 0.59, "PBEsol": 0.57}, "agreement_between_methods": "The three methods agree on the sign. They span 0.02 eV, or 3% of their mean size.", "parts_in_r²SCAN_eV": {"initial_state": 0.6, "screening": -0.02}, "alignment_and_images_included_in_r²SCAN_eV": 0.47, "reference_sites_in_r²SCAN": [{"neighbours": "5 N at 2.16 to 2.92 Å", "Bader_charge_e": 1.95}]}, {"line": "N 1s", "atom": "N3", "which": "the N whose bonds the defect changes most, or one of several such, which is on or near a site of its own, 2.0 Å from the nearest part of the defect", "neighbours_in_r²SCAN": "2 Al at 1.88 Å, 1 Hf at 2.02 Å and 1 Y at 2.19 Å", "Bader_charge_in_r²SCAN_e": -2.05, "against": "the line of N in the perfect crystal", "shift_eV": {"r²SCAN": 0.3, "HSE06": 0.34, "PBEsol": 0.34}, "agreement_between_methods": "The three methods agree on the sign. They span 0.04 eV, or 12% of their mean size.", "parts_in_r²SCAN_eV": {"initial_state": 0.6, "screening": -0.3}, "alignment_and_images_included_in_r²SCAN_eV": 0.5, "reference_sites_in_r²SCAN": [{"neighbours": "4 Al at 1.89 to 1.90 Å", "Bader_charge_e": -2.4}]}], "structure_in_r²SCAN": {"shape": "One Hf lies on a 4-fold site of Al, with 5 N at 2.02 to 2.77 Å. One Y lies on a 4-fold site of Al, with 5 N at 2.15 to 3.03 Å. Those two atoms are 3.26 Å apart.", "largest_force_eV_per_Å": 0.03, "triplet_above_the_closed_shell_at_this_structure_and_k_point_eV": 4.84, "nearest_and_most_shifted_atoms": {"columns": "atom, x, y and z (Å from the defect's middle), Bader charge (e), and initial-state shift (eV; Al 2p, Hf 4f, N 1s and Y 3d) from its own site in the perfect crystal, or for one of the defect's own atoms from its reference", "rows": ["Hf1 0.818 0.477 -1.329 +2.22 -0.19", "Y2 -0.817 -0.477 1.329 +1.95 +0.60", "N3 0.990 0.576 0.677 -2.05 +0.60", "N4 2.485 -0.553 -1.809 -2.18 +0.67", "N5 0.769 2.441 -1.808 -2.18 +0.66", "N6 -0.924 -0.536 -1.700 -2.20 +1.04", "N7 -2.574 0.575 0.664 -2.27 -0.02", "N8 -0.795 -2.527 0.661 -2.27 -0.03", "N9 -0.792 -0.457 3.505 -2.28 +0.09", "N10 0.762 0.444 -4.098 -2.39 +1.11", "Al11 0.765 2.323 -3.703 +2.40 +0.57", "Al12 2.385 -0.501 -3.704 +2.40 +0.56", "Al13 -0.850 -0.490 -3.653 +2.40 +0.79", "Al14 3.949 0.434 -1.136 +2.40 +0.43", "Al15 2.358 3.212 -1.129 +2.40 +0.44", "Al16 -2.463 0.479 -1.185 +2.40 +0.37", "N17 2.309 -2.251 0.752 -2.40 +0.62", "Al18 0.761 0.444 -6.081 +2.40 +0.70"]}, "references": {"Hf_Al(+1)": "One Hf lies on a 4-fold site of Al, with 5 N at 2.02 to 2.92 Å.", "Y_Al(0)": "One Y lies on a 4-fold site of Al, with 5 N at 2.16 to 2.92 Å."}, "primitive_cell_Å": ["3.1071 0.0000 0.0000", "-1.5536 2.6908 0.0000", "0.0000 0.0000 4.9789"], "supercell_matrix": [[-4, 0, 0], [1, -2, 2], [2, 5, 0]], "nearest_image_Å": 12.4}, "run_times": ["r²SCAN relaxation in VASP, with core levels and a triplet's single point, 3 runs (160 atoms): 569 to 933 s each on 16 vCPUs (AMD EPYC, Intel Xeon).", "r²SCAN relaxation of the perfect cell in VASP, with core levels (160 atoms): 205 s on 16 vCPUs (AMD EPYC).", "r²SCAN single point in VASP, and its Bader charges in critic2, 4 runs (160 atoms): 183 to 358 s each on 16 vCPUs (AMD EPYC).", "r²SCAN single points without a core hole and with each, in VASP, from a semilocal warm-up, 4 runs (160 atoms): 305 to 767 s each on 16 vCPUs (AMD EPYC, Intel Xeon).", "HSE06 single point without a core hole, in VASP, from a semilocal warm-up, 4 runs (160 atoms): 580 to 660 s each on 16 vCPUs (AMD EPYC, Intel Xeon).", "HSE06 single point with a core hole, in VASP, from a semilocal warm-up, 6 runs (160 atoms): 395 to 828 s each on 16 vCPUs (AMD EPYC, Intel Xeon).", "PBEsol single points without a core hole and with each, in VASP, from a semilocal warm-up, 4 runs (160 atoms): 100 to 320 s each on 16 vCPUs (AMD EPYC, Intel Xeon).", "PBEsol single point without a core hole, in VASP, from a semilocal warm-up (160 atoms): 59 s on 16 vCPUs (Intel Xeon)."]}